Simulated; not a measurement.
{"formula": "HfTiZn2", "space_group": "P4/mmm", "property": "optical response and colour of a metal", "method": {"name": "r²SCAN", "program": "dft", "known_error": "In our tests on 21 metals, its reflectance near 633 nm missed the measured one by 4 percentage points in the median, but by 19 to 28 in copper, TiN and AuAl₂, and in an earlier test by 38 in VN."}, "notes": ["The spectrum is that of independent particles, without local fields or spin–orbit coupling. The free electrons' damping isn't calculated, but taken as 0.1 eV. The transitions between bands are smeared by 0.1 eV, and their lifetimes, which would smooth peaks and dips, are left out.", "A reflectance is a flat surface's at normal incidence, and the colour is that of its mirror reflection in daylight. They and ε are means over polarisations. The film is free-standing and has that mean ε, and the sunlight is AM1.5G. The sphere is far smaller than the wavelength, and a value for a range is a mean over photon energy.", "The lowest plasmon is taken as the first energy at which ε₁ rises through zero with an ε₂ under 2, or under 5 if that zero is sharp. The strongest peak of energy loss can lie far higher. Over 8 eV ε₁ often grazes zero, so the plasmon can be many eV wide, and another zero could have counted. Its energy hasn't been tested against measurement."], "structure": {"cell": {"a": 3.202, "c": 6.401}, "sites": [["Hf", "1a", 0, 0, 0], ["Ti", "1b", 0, 0, 0.5], ["Zn", "2h", 0.5, 0.5, 0.2687]], "relaxed_in": "r²SCAN", "starting_structure": "a calculated one from the Alexandria database"}, "values": {"unscreened_plasma_energy_of_free_electrons_eV": 2.25, "least_unscreened_plasma_energy_over_polarisations_eV": 2.19, "polarisation_of_plasmon_and_onset": "none, as they are those of the mean ε", "lowest_plasmon_eV": 15.6, "interband_onset_eV": null, "reflectance_percent": {"450 nm": 49, "550 nm": 54, "633 nm": 58, "650 nm": 58}, "permittivity_at_633_nm": {"ε1": -1.7, "ε2": 24}, "interband_ε2": {"0.5 eV": 47, "0.75 eV": 39, "1 eV": 31, "1.25 eV": 28, "1.5 eV": 32, "2 eV": 23, "3 eV": 14, "5 eV": 6.9}, "plasmonic_quality_−ε1/ε2_at_633_nm": 0.07, "colour_CIELAB": {"L*": 79, "a*": 1, "b*": 5, "C*": 5}, "sunlight_absorbed_by_an_opaque_piece_percent": 44, "daylight_through_a_10_nm_film_percent": 23, "width_of_hyperbolic_range_eV": 0.0, "absorption_of_a_small_sphere_in_water_um2_per_um3": {"400 to 700 nm": 15, "700 to 1350 nm": 4.0}, "mean_interband_ε2_from_800_to_2500_nm": 34}, "ground_state": {"method": "r²SCAN", "program": "dft", "energy_above_hull_meV_per_atom": 24, "magnetic_order": "none"}, "notes_on_the_results": {"notes": ["The free electrons' plasma energy is 2.25 eV (2.3 across c and 2.2 along c). The mean ε₁ first rises through zero at 0.28 eV, but with an ε₂ of 79 that is too damped to count as a plasmon. The lowest zero that is sharp, or has little loss, is the plasmon at 15.60 eV.", "Up to 8 eV, the mean ε₂ of the transitions between bands has a local peak of 9.8 at 7.5 eV. It is already over 1 at 0.3 eV, the lowest energy that is looked at, so no onset is given. A clear window, in which it stays under 1 just above the plasmon, is looked for only where the plasmon lies under 5 eV.", "The absorption of a small sphere of it in water has no strong, clear peak between 0.5 and 5 eV, but rises to 63 μm² per μm³ by 5 eV. The sphere's plasmon needs ε₁ near −3.5 and a small ε₂.", "From 5.02 eV to 5.65 eV, ε₁ is negative for one polarisation and positive for another, and that is the widest of several such stretches. But to count as hyperbolic it has to be larger in size than ε₂ in both, and no such range is 0.05 eV wide. Within that stretch it comes nearest at 5.16 eV, where ε is −0.81 + 7.4i across c and 0.56 + 4.3i along c."]}, "run_times": {"this_property": ["r²SCAN single point with independent-particle optics (4 atoms, 968 k-points, 484-point k-mesh for the optics, 63 bands, k·p interpolation between the k-points): 32 s on 4 vCPUs (AMD EPYC)."]}}